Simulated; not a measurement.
{"formula": "AlTaO4", "space_group": "I4_1/a", "property": "Bader charges", "method": {"name": "r²SCAN, with Bader's analysis of the density", "program": "our DFT code", "known_error": "In our tests on over 100 crystals, our DFT code's and VASP's mean charges of an element differed by 0.01 e in the median, and by about 0.3 e at most, in perchlorates, where our DFT code's match a calculation with all the electrons."}, "notes": ["A Bader charge is not an oxidation state: in a salt it's usually smaller, and in an alloy it also counts how the atoms share the space.", "Our own script averages the atoms' charges, and gives any maximum of the density on a bond between two like atoms of a non-metal or metalloid to those atoms.", "The values leave out spin–orbit coupling.", "The remaining notes are on the crystal's structure and ground state.", "In a wide-gap oxide of Ti, V, Nb, Ta, Mo or W, the gap in r²SCAN is typically 0 to 15% below the measured edge of absorption, by our tests."], "values": {"mean_charges_e": {"Al": 2.58, "Ta": 3.07, "O": -1.41}, "mean_basin_volumes_Å3": {"Al": 3.4, "Ta": 8.6, "O": 11.3}}, "structure": {"origin_choice": 2, "cell": {"a": 4.763, "c": 10.13}, "sites": [["Al", "4a", 0, 0.25, 0.125], ["Ta", "4b", 0, 0.25, 0.625], ["O", "16f", 0.1849, 0.0276, 0.7959]], "relaxed_in": "r²SCAN", "starting_structure": "a calculated one from the Open Quantum Materials Database"}, "ground_state": {"method": "r²SCAN", "program": "our DFT code", "energy_above_hull_meV_per_atom": 58, "magnetic_order": "none"}, "notes_on_the_results": {"notes": ["The remaining notes are on the crystal's structure and ground state.", "The crystal's relaxation began in space group C2/c with 12 atoms in the primitive cell, and ended within 0.03 Å of the higher symmetry of space group I4_1/a.", "The crystal lies 58 meV per atom above another structure of this formula, a measured one (COD 9004254) in space group Pbcn."]}, "run_times": {"this_property": ["Our DFT code, r²SCAN single point with Bader charges (12 atoms, 320 k-points): 19 s on 4 vCPUs (AMD EPYC)."]}}